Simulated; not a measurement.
{"property": "adsorption energy", "adsorbate": "imidazole", "adsorbate_name": "imidazole", "adsorbate_formula": "C3H4N2", "surface": "bare Cu(111)", "series": ["Adsorption of aromatic rings on bare Cu(111), changing the ring", "Adsorption of imidazole on the close-packed faces of bare metals, changing the metal", "Adsorption of imidazole on the metals, nitrides and oxides that meet in selective deposition, changing the surface"], "definition": "The energy of the slab with one adsorbate, less those of the relaxed clean slab and the free adsorbate, so that a negative one means binding. It has no zero-point, thermal or spin–orbit term.", "method": "Plane-wave PAW DFT, with a dipole correction and Gaussian smearing of 0.2 eV, extrapolated to none. r²SCAN+rVV10 relaxed the slabs at a cutoff of 570 eV with a shifted 2×2 mesh, and their energies are single points with a shifted 4×4 mesh. rev-vdW-DF2 and vdW-DF2 each relaxed the lowest structure and its references again, with no search of its own (so a looser form may be lower in it) and with the slab scaled to its own lattice, at 510 eV (570 for vdW-DF2). The free adsorbate is in a box, at Γ with 0.01 eV of smearing, relaxed from a conformer that the learned potential OrbMol chose. The DFT code's cutoffs are the middle of a smooth edge, and its single points have its search for lower electronic states. The slab's runs have no spin.", "slab": "The slab was cut from the bulk crystal, with 4 atomic layers. The lowest 2 are held at the bulk's places. Its cell has 64 Cu, and one adsorbate on one side, which is 1.14 per nm².", "search": "The learned potential PET-MAD with D3 and another learned potential proposed poses from 240 starts and 48 further moves. DFT took a few steps in 10 trials, and went on to relax 5. The search was for the whole molecule, and didn't look for its reactions, whose products may lie much lower. Starts were put in contact, so a barrier may lie between the gas and a structure here.", "known_errors": "Against 16 measured energies of NH₃ and small organic molecules on Cu, Ag, Au and Pt, r²SCAN+rVV10 failed our check. It missed them by 0.22 eV on average (31% of their mean), always binding too strongly, and changes between like cases by 0.22 eV (42%). The other methods' errors in the energies were 11% in rev-vdW-DF2, 34% in vdW-DF2 and 55% in RPBE (4 cases). Against the RPA on its own structures, on Cu, Ru, Mo and TiN, r²SCAN+rVV10 bound molecules more strongly by 0.42 eV on average (44%, in 38 cases), and atoms and radicals by 0.45 eV (12%, in 17). rev-vdW-DF2 did so by 21% and 13%. In 70 random cases, two searches that were at least as thorough as this one differed by over 0.05 eV in five (by up to 1.2 eV, or about 50%), and in a sixth only one of them found a minimum with the molecule whole. So a lower structure is missed in a few per cent or more. In 25 cases, 1.3 to 2 times the area moved the energy by 0.02 eV on average (1%), and 0.19 at most. On ten metallic faces two more held layers moved CO's and O's energies by 0.06 eV on average (2%), and by 0.13 at most.", "adsorption_energy_eV": {"r²SCAN+rVV10": -1.03, "rev-vdW-DF2": -0.85, "vdW-DF2": -0.64}, "agreement": "The 3 functionals agree on the sign. They span 0.39 eV, or 38% of r²SCAN+rVV10's value.", "log10_of_the_desorption_rate_per_s": {"about": "Only an estimate, which takes the binding energy for the barrier. Its prefactor of 1e16 per second is assumed, and could be off by two or three powers of ten. Each 0.1 eV of error in the energy is about another, and r²SCAN+rVV10 mostly binds too strongly, so the true rate is probably higher, and may lie outside the range. A reaction may come first.", "150 °C": {"r²SCAN+rVV10": 4, "range_over_the_functionals": [4, 8]}, "300 °C": {"r²SCAN+rVV10": 7, "range_over_the_functionals": [7, 10]}}, "in_r²SCAN+rVV10": {"geometry": {"about": "A bond here is a distance within 0.4 Å of the sum of two covalent radii, or 0.3 Å with H.", "binding": "1 of its N is bonded to 1 Cu of the surface.", "bonds_to_the_surface": {"adsorbate N (which had bonds to 2 C) to surface Cu": {"ang": [2.01], "bond_index_ICOBI": [0.2]}}, "height_of_its_lowest_N_over_the_outermost_Cu_ang": 2.17, "its_most_changed_bonds_free_and_adsorbed_ang": {"C–N": [[1.361, 1.349], [1.311, 1.321], [1.372, 1.377], [1.374, 1.375]]}, "angles_free_and_adsorbed_deg": {"at its bonded N": [[105.4], [106.8]]}, "largest_move_in_the_slab_but_for_H_ang": {"Cu": 0.16}, "shortest_distance_to_its_periodic_images_ang": 6.75}, "parts_of_the_energy_eV": {"straining_the_slab": 0.08, "straining_the_adsorbate": 0.04, "joining_the_two_in_those_shapes": -1.15}, "rVV10's_term_within_the_whole_eV": -0.32, "bader_charges_e": {"net_on_the_adsorbate's_atoms": 0.07, "at_its_closest_bonds_before_and_after": {"adsorbate N (which had bonds to 2 C)": [-1.19, -1.26], "surface Cu": [-0.03, 0.19]}}, "dipole_of_the_free_adsorbate_debye": 3.76, "work_function_clean_and_covered_eV": [4.93, 2.79], "d_band_centre_of_the_clean_site_from_the_fermi_level_eV": {"Cu": -2.6}, "structure": {"about": "In Å, from the slab's nearest atom, with z along the outward normal.", "cell_ang": [[10.07, 0.0, 0.0], [-5.035, 8.721, 0.0], [0.0, 0.0, 27.0]], "adsorbate": ["C -0.05 1.04 2.87", "C -0.09 0.60 4.16", "N -0.10 -0.78 4.07", "C -0.06 -1.12 2.77", "N -0.03 -0.03 2.01", "H -0.03 2.05 2.49", "H -0.12 1.11 5.10", "H -0.13 -1.42 4.84", "H -0.06 -2.14 2.40"], "nearest_atoms_of_the_slab": ["Cu 0.00 0.00 0.00", "Cu -1.28 -2.21 -0.19", "Cu 1.28 -2.21 -0.19", "Cu -1.27 2.21 -0.18", "Cu 1.27 2.21 -0.18", "Cu -2.54 0.00 -0.17", "Cu 2.54 0.00 -0.17", "Cu 0.00 -4.36 -0.16", "Cu 0.00 4.37 -0.15", "Cu -2.52 -4.36 -0.15"]}}, "as_the_other_functionals_relaxed_it": {"rev-vdW-DF2": {"lattice_longer_by_percent": 1.3, "bond_from_its_N_to_Cu_ang": 2.04}, "vdW-DF2": {"lattice_longer_by_percent": 5.4, "bond_from_its_N_to_Cu_ang": 2.14}}, "orbital_levels_from_the_vacuum_eV": {"about": "An empty level within 1.2 eV of the vacuum is left out.", "r²SCAN+rVV10": {"free_adsorbate": {"highest_filled": -5.85}}}, "runs_below": "They are those on the slab with its adsorbate, and any that ran out of memory. The references' had like inputs, and are left out with their warnings. The first steps were stopped after six on purpose, which the DFT code can call a failure.", "run_times": ["relaxations with a learned potential, and not DFT (73 atoms): 46 s on one shared H100.", "search for poses with the learned potential PET-MAD-S 1.6.0 and D3 (73 atoms): 1,221 s on 16 vCPUs (AMD EPYC).", "r²SCAN+rVV10 first steps from several poses in the DFT code, 3 runs (73 atoms): 349 to 829 s each on 8 vCPUs (AMD EPYC).", "r²SCAN+rVV10 relaxation, 5 runs (73 atoms): 65 to 745 s each on 8 vCPUs (AMD EPYC).", "r²SCAN+rVV10 single point, 2 runs (73 atoms): 344 to 580 s each on 16 vCPUs (AMD EPYC).", "rev-vdW-DF2 relaxation (73 atoms): 383 s on 8 vCPUs (AMD EPYC).", "rev-vdW-DF2 single point (73 atoms): 85 s on 16 vCPUs (AMD EPYC).", "vdW-DF2 relaxation (73 atoms): 758 s on 8 vCPUs (AMD EPYC).", "vdW-DF2 single point (73 atoms): 117 s on 16 vCPUs (AMD EPYC)."]}